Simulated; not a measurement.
{"formula": "ZnHfN2", "space_group": "I-42d", "property": "piezoelectric response", "method": {"name": "r²SCAN, from the Berry phases and stresses of strained cells, the Born charges and the vibrations at Γ, at 0 K", "program": "dft", "known_error": "In our tests of r²SCAN on three crystals like wurtzite, d₃₃ was 2 to 20% from the measured one, and a soft crystal's coefficients, or those whose electrons' and atoms' parts largely cancel, can be much further off."}, "notes": ["The coefficients are the independent ones of one domain, in Voigt's notation, with x along a and y in the plane of a and b. e is for a held strain, and d for a free crystal. Both change sign in the inverted crystal.", "The values leave out spin–orbit coupling.", "The remaining notes are on the crystal's structure and ground state.", "The gap in r²SCAN is typically 20 to 30% too narrow, by our tests."], "caution": "Some of these results are doubtful; see the notes after them.", "structure": {"cell": {"a": 4.701, "c": 9.727}, "sites": [["Zn", "4a", 0, 0, 0], ["Hf", "4b", 0, 0, 0.5], ["N", "8d", 0.2535, 0.25, 0.125]], "relaxed_in": "r²SCAN", "starting_structure": "a calculated one from the Alexandria database"}, "values": {"largest_longitudinal_e_C_per_m2": 0.06, "largest_longitudinal_d_pC_per_N": 0.4, "largest_shear_d_pC_per_N": 1.5, "size_of_hydrostatic_d_pC_per_N": 0.0, "largest_longitudinal_g_mV_m_per_N": 3.8, "largest_thickness_coupling_k2_percent": 0.0, "largest_shear_thickness_coupling_k2_percent": 0.2, "largest_clamped_film_e31f_C_per_m2": 0.13, "largest_harvesting_figure_GPa": 0.16, "e_C_per_m2": {"e14": 0.11, "e36": -0.07}, "d_pC_per_N": {"d14": 1.5, "d36": -1.0}, "elastic_constants_GPa": {"C11": 186, "C12": 131, "C13": 136, "C33": 225, "C44": 75.4, "C66": 70.6}}, "ground_state": {"method": "r²SCAN", "program": "dft", "energy_above_hull_meV_per_atom": 86, "magnetic_order": "none"}, "notes_on_the_results": {"notes": ["The longitudinal e is largest in size along (x, y, z) = (0.58, 0.58, 0.58), at +0.06 C/m². Of that, −1.47 comes from the electrons with the atoms held, and +1.53 from the atoms' shifts.", "A plate's most nearly longitudinal thickness vibration has a coupling k² of under 0.1%, however the plate is cut. A shear thickness vibration's k² is up to 0.2%, with the normal along the lattice's [110]. Its motion is along (x, y, z) = (0.00, 0.00, 1.00), with an e of 0.11 C/m² in size and a stiffness at zero field of 75.4 GPa. The static permittivity along that normal is 11.2.", "In a film that its substrate holds in the plane, the transverse coefficient e₃₁,f, which is the charge on its faces for a stretch in the plane, is up to 0.13 C/m² in size, with the film's normal along (x, y, z) = (0.49, 0.49, 0.72). With that normal, e₃₁,f is −0.13 C/m² for a stretch along (x, y, z) = (−0.51, −0.51, 0.69), against +0.01 for one across that. Of the −0.13, +0.84 comes from the electrons with the atoms held, and −0.97 from the atoms' shifts, to which the vibration at 579 cm⁻¹ (92% N, by kinetic energy) gives −0.65. The harvesting figure e₃₁,f²/ε is up to 0.16 GPa, with the normal along (x, y, z) = (0.49, 0.49, 0.72), where the film's relative permittivity is 11.5.", "In size, the largest longitudinal d is 0.4 pC/N, along (x, y, z) = (0.58, 0.58, 0.58). The largest voltage coefficient g of a plate with electrodes on its faces, which is d over the free crystal's permittivity, both along its normal, is 3.8 mV m/N, along (x, y, z) = (0.58, 0.58, 0.57). The largest shear coefficient of any cut is 1.5 pC/N in size, with the field along a, and the shear in the plane normal to the field. The crystal isn't polar, so an equal pressure on all sides gives no polarisation.", "The electrons' and the atoms' parts largely cancel, so e and the figures that follow from it are rough.", "The remaining notes are on the crystal's structure and ground state.", "The crystal lies 86 meV per atom above another structure of this formula, one from the Materials Project in space group P3m1."]}, "run_times": {"this_property": ["r²SCAN DFPT Γ-point phonons, permittivity and Born charges with their ground state (8 atoms, 75 k-points, further k-points of its own for the field's response): 52 s on 4 vCPUs (Intel Xeon).", "r²SCAN single point with Berry-phase polarisation, 5 runs (8 atoms, 6×6×6 k-mesh): 18 to 23 s each on 4 vCPUs (Intel Xeon), summing to 1.7 min.", "Together these used 10 vCPU-minutes."]}}